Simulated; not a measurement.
{"formula": "Sr2ICl3", "space_group": "Amm2", "property": "band gap", "method": {"name": "HSE06, without phonons or spin–orbit coupling, but for the values that name the coupling", "program": "dft"}, "notes": ["The change that spin–orbit coupling makes to the gap is from HSE06 made self-consistent with it."], "structure": {"cell": {"a": 4.571, "b": 9.265, "c": 10.232}, "sites": [["Sr", "2a", 0, 0, 0], ["Sr", "2b", 0.5, 0, 0.4558], ["I", "2a", 0, 0, 0.6822], ["Cl", "2a", 0, 0, 0.2827], ["Cl", "4e", 0.5, 0.1927, 0.99]], "relaxed_in": "r²SCAN+rVV10", "starting_structure": "a calculated one from the Alexandria database"}, "values": {"band_gap_eV": 5.31, "gap_type": "direct", "valence_top_at": "Γ", "conduction_bottom_at": "Γ", "least_direct_gap_eV": 5.31, "band_gap_with_spin_orbit_eV": 5.04, "least_direct_gap_with_spin_orbit_eV": 5.04}, "ground_state": {"method": "r²SCAN+rVV10", "program": "dft", "energy_above_hull_meV_per_atom": 94, "band_gap_eV": 4.72, "band_gap_with_spin_orbit_eV": 4.49, "magnetic_order": "none"}, "notes_on_the_results": {"on_the_method": {"known_error": "In our tests on ten ionic halides to which it gave 4 to 6 eV, HSE06 was 1.1 to 2.6 eV narrower than the measured band gap."}}, "run_times": {"this_property": ["HSE06 single point with band energies (6 atoms, 36 k-points, bands at 4 k-points): 13 s on 16 vCPUs (Intel Xeon).", "HSE06 single point (6 atoms, 16 k-points): 11 s on 16 vCPUs (Intel Xeon).", "HSE06+SOC single point (6 atoms, 16 k-points): 37 s on 16 vCPUs (Intel Xeon).", "Together these used 16 vCPU-minutes."]}}